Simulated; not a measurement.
{"formula": "TaCoP", "space_group": "Pnma", "property": "electric field gradients and quadrupole couplings", "method": {"name": "r²SCAN", "program": "dft", "known_error": "In our tests on 74 crystals, none a known magnet or with a U, 83 quadrupole couplings lay typically 10% from the measured ones, but small ones can be far off, and in four salts with nearly degenerate d orbitals Fe's Mössbauer splittings were mostly 1.6 to 3 times too large."}, "notes": ["The gradients are for atoms at rest. Vzz is the tensor's principal value of largest size. A coupling is the size of eQVzz/h, for the isotope's tabulated quadrupole moment Q (Stone, IAEA, INDC(NDS)-0833, 2021).", "Spin–orbit coupling is left out, which can move the gradients at and beside Ta. In our tests it moved some heavy elements' by next to nothing, and Bi's in Bi₂Se₃ by over half.", "The gradients are those of the magnetic state, whose order, uneven filling of the orbitals or slight distortion can give a site a gradient or an asymmetry that the structure's symmetry forbids. Where it makes a site's atoms differ, the largest is given. An NQR line leaves out the hyperfine field of that order, which would split it.", "The remaining notes are on the crystal's structure and ground state.", "r²SCAN can give a metal moments that are too large, or that the real one lacks, and can choose the wrong order."], "caution": "Some of these results are doubtful; see the notes after them.", "values": {"sites": {"Ta": {"Vzz_1e21_V_per_m2": -8.77, "asymmetry": 0.93, "isotope": "181Ta", "quadrupole_coupling_size_MHz": 673, "highest_NQR_line_MHz": 131}, "Co": {"Vzz_1e21_V_per_m2": 1.67, "asymmetry": 0.54, "Vzz_axis": "towards a neighbouring P", "isotope": "59Co", "quadrupole_coupling_size_MHz": 17.0, "highest_NQR_line_MHz": 3.53}, "P": {"Vzz_1e21_V_per_m2": 1.86, "asymmetry": 0.08}}}, "structure": {"cell": {"a": 6.073, "b": 3.566, "c": 6.94}, "sites": [["Ta", "4c", 0.0223, 0.25, 0.1716], ["Co", "4c", 0.1439, 0.25, 0.5656], ["P", "4c", 0.2795, 0.25, 0.8796]], "relaxed_in": "r²SCAN", "starting_structure": "a calculated one from the Materials Project"}, "ground_state": {"method": "r²SCAN", "program": "dft", "energy_above_hull_meV_per_atom": 0, "magnetic_order": "ferromagnetic"}, "notes_on_the_results": {"notes": ["By Löwdin's projections, Co's d orbitals hold 8.01 electrons, and dxy + dx²−y² − (dxz + dyz)/2 − dz² is +0.04, with z along the axis of Vzz. These counts move charge from anions to cations, so they compare only between sites with like neighbours, and to about 0.03 electron. A positive imbalance makes Vzz more positive, but uneven p orbitals, which aren't counted, often outweigh it.", "At Ta and P, a coarser mesh of k-points may change the gradient by up to a quarter, or by 0.04 × 10²¹ V/m² where it is small.", "Where the asymmetry is near 1, Vzz's sign and axis say little."]}, "run_times": {"this_property": ["r²SCAN single point with electric field gradients, 2 runs (12 atoms, spin-polarised): 27 s (588 k-points) and 36 s (1,232 k-points) on 16 vCPUs (AMD EPYC).", "r²SCAN single point (12 atoms, 588 k-points, spin-polarised): 54 s on 16 vCPUs (AMD EPYC).", "Together these used 31 vCPU-minutes."]}}